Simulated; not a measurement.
{"property": "migration barrier of a dopant or an impurity", "host": "TiO2", "host_structure": "anatase", "guest": "S", "defect": "interstitial S", "charge": 2, "unpaired_electrons": 0, "choice_of_charge": "A rough first look in r²SCAN tried the charges +2, 0 and −2. This one was taken as the lowest of those over part of the gap. It needn't be the stable one at a given Fermi level.", "definition": "The highest point of the lowest path that was found on which the guest can travel without end in at least one direction, counted from the defect's lowest form (a form is a relaxed local minimum), at a fixed charge and spin. As for diffusion in equilibrium, the path needn't pass through that form, though a guest that starts there has to get out of it first. The guest may take a host atom's site while that atom stays beside it (within 3.3 Å for the lowest form, unless the path has a lower one, and about 4.7 Å on the way, or 0.3 Å more in the larger cell). It leaves out the energy to form the defect, and any trapping at others.", "method": "Plane-wave PAW DFT in our DFT code, on the host's r²SCAN lattice, with the supercell fixed and all atoms free. Forms were relaxed from many starts and joined by climbing-image elastic bands, in r²SCAN at 420 eV, in 96 sites with one mean-value k-point. The search then went on from its low forms and hops in 216 sites with one mean-value k-point. In all it took 97 relaxations and 87 bands in r²SCAN. r²SCAN's barrier is from single points on the deciding structures, at 520 eV with 2×2×2 k-points. HSE06's adds to each of those the change from r²SCAN to HSE06 in the 96-site cell, where both relaxed the forms and the bands. HSE06 had no search of its own. The barrier has no spin polarisation. Single points at 420 eV, with the searches' k-points, then tested the lowest form and the highest saddle against r²SCAN's triplet and, if that lay under 2.5 eV above, against a start with opposite spins. Warnings about magnetism can come from those. A charged cell has a uniform background, and no correction, which would nearly cancel in a barrier. There is no zero-point, thermal, spin–orbit or added dispersion term.", "known_errors": "Against measured barriers of interstitials, r²SCAN missed 13 in covalent semiconductors, mostly silicon, by 0.11 eV on average (at worst 0.75 too low); 5 of H, Li and He in TiO₂, SnO₂ and In₂O₃ by 0.42 eV on average (at worst 1.15 too low); and 10 loosely measured ones, most in nitrides, by 0.43 eV on average (at worst 1.15 too low). HSE06 did about as well. None was of a halogen or in HfO₂, ZrO₂ or Al₂O₃, and a measured barrier can include trapping or be along a harder direction. The search can miss a lower form or path. A second one, with other random starts and twice the effort, moved 3 of 97 barriers by over 0.1 eV. VASP, on the same structures, came within 0.02 eV of 18 r²SCAN barriers of closed-shell defects in hosts with a gap, on average, and 0.11 at worst.", "migration_barrier_eV": {"r2SCAN": 1.11, "HSE06": 1.07}, "r2SCAN_barrier_is_for_travel": "in all three dimensions", "directions": {"about": "These are r²SCAN's as relaxed, and those by extent count from form A. Directions and planes are in the conventional cell, and stand for their equivalents, which together may span more dimensions than one path does. All but the lowest had a lighter search, and so are upper bounds.", "r2SCAN_barriers_by_extent_of_travel_eV": {"in all three dimensions": 1.11}}, "path": {"about": "Structures and energies here are r²SCAN's as relaxed, before the final single points, and energies count from form A. A letter stands for all of a form's copies by symmetry, and a hop may be taken either way. Up to five of the lowest forms are listed, with those on the path. Other atoms than those named may lie well off their sites.", "forms": {"A": {"r2SCAN_energy_eV": 0.0, "is": "S between the sites. Nearest to the guest are 2 O at 1.64 to 1.66 Å."}, "B": {"r2SCAN_energy_eV": 0.82, "is": "S 0.6 Å from a site of Ti, with a displaced Ti atom 3.1 Å from it. Nearest to the guest are 3 O at 1.53 to 1.57 Å."}, "C": {"r2SCAN_energy_eV": 0.84, "is": "S between the sites. Nearest to the guest are 2 O at 1.54 to 1.62 Å."}, "D": {"r2SCAN_energy_eV": 0.86, "is": "S between the sites. Nearest to the guest are 2 O at 1.59 to 1.66 Å."}, "E": {"r2SCAN_energy_eV": 0.86, "is": "S 0.6 Å from a site of Ti, with a displaced Ti atom 3.2 Å from it. Nearest to the guest are 3 O at 1.53 to 1.58 Å."}}, "hops": [{"hop": 1, "between": ["A", "D"], "largest_moves": "S by 1.0 Å", "r2SCAN_energies_along_it_eV": [0.0, 0.2, 0.55, 1.11, 0.86], "is_the_highest": true}, {"hop": 2, "between": ["D", "D"], "largest_moves": "S by 1.4 Å", "r2SCAN_energies_along_it_eV": [0.86, 0.94, 0.96, 0.92, 0.86]}, {"hop": 3, "between": ["A", "A"], "largest_moves": "S by 0.3 Å", "r2SCAN_energies_along_it_eV": [0.0, 0.02, 0.03, 0.03, 0.0]}], "a_sequence_of_hops_that_repeats": [1, 2, 1, 3], "at_the_highest_saddle": "Nearest to the guest are 1 O at 1.58 Å and 2 O at 1.93 to 2.04 Å."}, "r2SCAN_as_relaxed_by_sites_in_the_supercell_eV": {"96": 1.11, "216": 1.11, "96, for the larger cell's form and saddle": 1.09}, "structures": {"about": "The cells are the host's r²SCAN ones. The atoms are those within 4.5 Å of the guest, in Å from it, as r²SCAN relaxed them. The saddle needn't lie beside the lowest form.", "space_group": "I4_1/amd (141)", "conventional_cell_ang": [[3.778, 0.0, 0.0], [0.0, 3.778, 0.0], [0.0, 0.0, 9.583]], "supercell_ang": [[0.0, 11.334, -9.583], [-11.334, 0.0, -9.583], [-11.334, 0.0, 9.583]], "lowest_form": ["S 0.00 0.00 0.00", "O -0.23 1.59 -0.29", "O 1.66 -0.11 -0.04", "O -2.30 -0.17 0.25", "O -0.31 -2.37 -0.55", "Ti 1.44 -0.15 2.21", "Ti 1.84 1.99 -0.18", "O -0.41 -0.17 2.79", "Ti 1.66 -2.33 -0.20", "O 1.59 1.72 1.76", "Ti -2.40 1.76 -0.11", "O -0.28 -0.19 -2.96", "O 1.50 -2.03 1.71", "Ti -2.25 -2.15 -0.15", "Ti -0.30 1.73 -2.65", "O 1.57 1.82 -2.09", "Ti -2.28 -0.19 2.27", "Ti -0.31 -2.10 -2.53", "O -2.27 1.71 1.86", "O 1.58 -2.11 -2.15", "O -2.14 1.71 -2.04", "O -2.19 -2.07 1.83", "O -2.20 -2.02 -2.12", "O 3.57 1.80 -0.56", "O 1.60 3.72 0.25", "O 3.49 -2.09 -0.56", "O -2.16 3.60 0.26", "O 3.42 -0.19 2.61", "O 1.71 -4.06 0.26", "O 1.54 -0.16 4.16", "O -0.33 3.58 2.66"], "highest_saddle": ["S 0.00 0.00 0.00", "O -1.16 0.03 -1.08", "O -0.97 1.38 0.94", "O 0.63 -1.69 -0.94", "Ti -1.27 -0.27 1.94", "O 0.74 -0.17 2.31", "O 0.68 2.11 -1.21", "Ti -1.32 -2.16 -0.76", "Ti -1.32 2.10 -0.91", "O 2.71 -0.01 -0.26", "O -1.46 -2.01 1.26", "Ti 2.62 -0.02 1.78", "Ti 2.58 1.88 -0.70", "Ti 2.63 -1.89 -0.65", "O 2.48 1.84 1.30", "O 2.59 -1.90 1.33", "O 0.60 0.00 -3.47", "O -1.21 -2.12 -2.68", "O -1.26 2.07 -2.80", "Ti 0.67 -1.89 -3.12", "Ti 0.71 1.91 -3.11", "O -3.11 0.02 2.18", "O -3.14 1.92 -1.12", "O -3.13 -1.95 -1.10", "O -1.28 3.80 -0.18", "O -1.22 -0.11 3.83", "O -1.17 -3.89 -0.31", "O 2.52 -1.91 -2.61", "O 2.58 1.80 -2.70", "Ti 0.74 -0.04 4.18", "O 0.65 3.69 2.13", "O 0.65 -3.76 2.12", "Ti -1.24 -3.88 1.77", "Ti -1.20 3.94 1.77"]}, "warnings_in_any_run_including_those_set_aside": {"cutoff_below_recommended": "The cutoff of 420 eV is below the recommended 500 eV.", "changed_orbitals": "An atom's p, d or f electrons moved to other orbitals or atoms between two SCF runs.", "neb_electronic_states": "The barrier may be based on energies from two different electronic states.", "neb_end_point": "The first end point is at least 0.124 eV higher than another geometry on the same side of the energy maximum, so the barrier from this end point is underestimated.", "lost_moment": "An atom or the cell lost its initial magnetic moment."}, "run_times": ["a first look at one charge, with several r²SCAN relaxations side by side, in our DFT code (97 atoms): 399 s on 16 vCPUs (AMD EPYC).", "a stretch of the search, which is many r²SCAN relaxations and elastic bands, in our DFT code, 5 runs (97 to 217 atoms): 2,045 to 7,040 s each on 16 vCPUs (AMD EPYC).", "r²SCAN single point, in our DFT code, 2 runs (97 atoms): 23 to 24 s each on 16 vCPUs (AMD EPYC).", "r²SCAN single point, at the higher cutoff and on the finer mesh, in our DFT code, 4 runs (217 atoms): 197 to 240 s each on 16 vCPUs (AMD EPYC).", "relaxations in r²SCAN and then in HSE06, in our DFT code (97 atoms): 148 s on 16 vCPUs (AMD EPYC).", "elastic bands in r²SCAN and then in HSE06, with their ends' relaxations, in our DFT code, 3 runs (97 atoms): 493 to 1,132 s each on 16 vCPUs (AMD EPYC).", "HSE06 single point, in our DFT code (97 atoms): 75 s on 16 vCPUs (AMD EPYC).", "r²SCAN single points that test a closed shell against spin-polarised states, in our DFT code (217 atoms): 457 s on 16 vCPUs (AMD EPYC).", "r²SCAN and HSE06 single points that test a closed shell against spin-polarised states, in our DFT code, 2 runs (97 atoms): 400 to 517 s each on 16 vCPUs (AMD EPYC)."]}